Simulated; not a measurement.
{"formula": "K2LaNpTe4", "space_group": "P2/m", "property": "magnetic ordering temperature, exchange couplings and magnons", "method": {"name": "r²SCAN linear response, with a classical Monte Carlo", "program": "The DFT code and UppASD 6.0.2", "known_error": "Our tests had too few crystals with such spins to give its error."}, "notes": ["These values belong to the calculated collinear order, which may well not be the real one, and another order would have others.", "The spins are turned slightly, with all the electrons free to relax, and the energy is mapped on E = −Σ J e·e over pairs of unit vectors, so a positive J favours parallel spins.", "The response is on a k-mesh of 96 points, with 92 empty bands and a smearing of 0.05 eV.", "The Curie–Weiss temperature is much rougher than an ordering temperature, and can have the wrong sign where couplings compete.", "With the same couplings, quantum spins S would have mean-field and Curie–Weiss temperatures (S + 1)/S times as large as these classical ones.", "The remaining notes are on the crystal's structure and ground state.", "A partly filled 5f shell has several states in r²SCAN, and a calculation can end in one that is up to 0.1 eV per atom above the lowest, with another gap and another ranking of the magnetic orders.", "The ground state's moments on neptunium are the spins alone, without the orbital moments that spin–orbit coupling brings. The real moments on neptunium, and their order, may be quite different, or they may vanish.", "With moments on an open 5f shell, the gap in r²SCAN+rVV10 was typically one to two thirds of HSE06's in our tests, both without spin–orbit coupling, which may narrow them.", "With spin–orbit coupling a gap in r²SCAN+rVV10 is usually too narrow, so it needn't be nearer the real one than the gap without.", "r²SCAN+rVV10 can choose the wrong magnetic order, or give one to a crystal that really has none."], "caution": "Some of these results are doubtful; see the notes after them.", "values": {"curie_temperature_K": null}, "structure": {"cell": {"a": 8.038, "b": 4.64, "c": 8.497, "beta": 108.35}, "sites": [["K", "1a", 0, 0, 0], ["K", "1e", 0.5, 0.5, 0], ["La", "1f", 0, 0.5, 0.5], ["Np", "1g", 0.5, 0, 0.5], ["Te", "2m", 0.2443, 0, 0.7198], ["Te", "2n", 0.2653, 0.5, 0.2829]], "relaxed_in": "r²SCAN+rVV10", "starting_structure": "a calculated one from the Alexandria database"}, "ground_state": {"method": "r²SCAN+rVV10", "program": "dft", "energy_above_hull_meV_per_atom": 0, "magnetic_order": "ferromagnetic", "kind_of_order_is_decided_in_this_method": false}, "notes_on_the_results": {"notes": ["Because of the f moments of Np, none of the figures below is given as a value.", "In this calculation it is an insulator. Its spins are Np 4.00 μB, with what they induce around them. Spin–orbit coupling is left out, and the functional describes the f moments of Np badly, so what follows may be far from the truth.", "The chief couplings in meV, each with the first atom's number of such neighbours: Np–Np +0.98 (2 at 4.64 Å), +0.10 (2 at 9.28 Å), +0.01 (4 at 9.28 Å).", "All of one atom's couplings add up to: Np +2.16 meV. The model fades them out between 7 and 14 Å, and each sum is of the faded ones, though the chief couplings are given whole.", "In the model this order is stable against every small turn, so no spiral, canting or other order lies lower.", "In a classical Monte Carlo (UppASD) it orders at 1.7 K, against 8.3 K in mean field. Its couplings of over a twentieth of the strongest join the spins only into chains. The Monte Carlo's figure then rests on what little holds the order together, and on the shape of the sample that was simulated, so it isn't given as a value. Whether and where the real crystal orders would also depend on quantum fluctuations and on the anisotropy, which is left out. The Curie–Weiss temperature is +8.3 K for these classical spins.", "Magnons, by UppASD's linear spin-wave theory without anisotropy: their band is 2.0 meV wide, and the long waves' energy doesn't go as the square of their wavevector, so no stiffness is given for them.", "In our tests this response put near neighbours' couplings up to about 4 meV too far in favour of the order that it started from. With couplings as weak as these, that can decide whether the order is stable, and raise its temperature and its magnons' energies and speeds.", "The remaining notes are on the crystal's structure and ground state.", "The magnetic order is undecided, since the states that were compared may fill their orbitals differently."]}, "run_times": {"this_property": ["r²SCAN single point (8 atoms, 54 k-points, spin-polarised, light settings): 94 s on 4 vCPUs (Intel Xeon).", "r²SCAN single point with exchange couplings (8 atoms, 96 k-points, spin-polarised): 5.1 min on 32 vCPUs (Intel Xeon).", "UppASD, classical Heisenberg Monte Carlo temperature scan with the model's ground state and spin waves (1 spin and 19 couplings per cell, supercells of some thousands of spins): 19 s on 16 vCPUs (AMD EPYC).", "Together these used 2.9 vCPU-hours."]}}